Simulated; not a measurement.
{"formula": "NaAsS2", "space_group": "P2_1/c", "property": "the gap in a hybrid whose share of exact exchange follows the crystal's screening", "method": {"name": "a dielectric-dependent hybrid, starting from the crystal as relaxed in r²SCAN", "program": "dft", "run_in": "DD-r²SCANH with spin–orbit coupling", "in_general": "DD-r²SCANH is r²SCAN with a share 1/ε∞ of exact exchange at every range. Elements beyond Ni bring spin–orbit coupling, except beside some lanthanides. Zero-point motion, narrowing wide gaps by up to 1 eV, is omitted. Allowing for both, over 39 solids (Riemelmoser et al., 2026, Nat. Commun. 17, 8323) its mean error was 0.1 eV for gaps under 4.5 eV and 0.4 above. HSE06 rivals it only below 2 eV. The DFT code gives the permittivity and the levels, and our own scripts find the band edges among them.", "caveats": ["This hybrid has no fitted number, but its authors chose r²SCAN as its base by agreement with measured band gaps, and this crystal may have been among those compared."]}, "notes": ["The DFT code calculated the crystal as relaxed in r²SCAN, with no atom moved, in the dielectric-dependent hybrid DD-r²SCANH, which here is r²SCAN with 19.0% exact exchange at every range."], "values": {"band_gap_by_DD-r²SCANH_in_eV": 2.49, "excess_of_the_least_direct_gap_over_the_band_gap_by_DD-r²SCANH_in_eV": 0, "electronic_permittivity_by_r²SCAN": 5.26}, "structure": {"cell": {"a": 5.855, "b": 11.526, "c": 5.608, "beta": 90.65}, "sites": [["Na", "4e", -0.0013, 0.1248, 0.2631], ["As", "4e", 0.4423, 0.1444, 0.7499], ["S", "4e", 0.0725, 0.1258, 0.7644], ["S", "4e", 0.4942, 0.6606, 0.1605]], "relaxed_in": "r²SCAN", "starting_structure": "a measured one from the Crystallography Open Database"}, "notes_on_the_results": {"notes": ["That share is the inverse of the electronic permittivity, which by perturbation theory in r²SCAN is 5.26, the mean of the principal values 4.52, 4.89 and 6.36.", "Band gap in DD-r²SCANH, with spin–orbit coupling: 2.49 eV, direct, at the zone-boundary point k = (0.5, 0, 0). Without the coupling the band gap is 2.50 eV. The change that the coupling makes was found on a coarser k-mesh. Here k is in the reciprocal axes of the conventional cell."]}, "run_times": {"this_calculation": ["r²SCAN DFPT permittivity and Born charges with their ground state (16 atoms, 48 k-points, further k-points of its own for the field's response): 90 s on 16 vCPUs (Intel Xeon).", "r²SCAN-based global hybrid single point with band energies, 2 runs (16 atoms, bands at 5 k-points): 70 s (8 k-points) and 86 s (24 k-points) on 16 vCPUs.", "r²SCAN+SOC single point with band energies (16 atoms, 16 k-points, with a search for the band edges over many further k-points): 14 s on 16 vCPUs (Intel Xeon).", "r²SCAN-based global hybrid+SOC single point (16 atoms, 8 k-points): 3.3 min on 16 vCPUs (Intel Xeon).", "Together these used 2.0 vCPU-hours."]}}